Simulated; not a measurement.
{"formula": "Sr3Ag2Fe2O5Se2", "space_group": "I4/mmm", "property": "lattice thermal conductivity", "of": {"temperature_K": 300}, "method": {"name": "the phonons' Boltzmann equation with three-phonon, four-phonon and isotope scattering but none by spins, and wave-like tunnelling between branches, on forces from r²SCAN", "program": "The DFT code, phono3py 4.13 and FourPhonon 1.3, with our own scripts for the force constants", "known_error": "In our test of r²SCAN near 300 K on 7 crystals with such strongly damped phonons, it was typically a factor of 1.4 from the measured value, and mostly too low. None of those was a metal or a magnet, or held hydrogen."}, "notes": ["The crystal is taken as perfectly ordered, and any mixing of its elements on one kind of site, as in a solid solution, would usually lower the conductivity, and greatly if their masses differ widely.", "The conductivity is a mean over directions, for the perfect lattice as it is at 0 K, whether or not that survives to this temperature.", "The force constants were fitted to the forces in 38 randomly displaced supercells, with Born charges found by perturbation theory with PBEsol+U, on the crystal as relaxed in that, with a U of 3.5 eV on Fe.", "The strongest bonds set the cubic forces' share, which says little of a loosely held atom.", "The carriers' medians are weighted by the heat that each mode carries, and that of the free path needn't be the product of the other two. These medians follow whichever modes still carry the heat, so more scattering can raise them.", "Branches are counted from the lowest at each wavevector.", "The phonons' mesh has 486 wavevectors, and a listed mode's share of the heat is that of all its equivalent wavevectors together. The modes nearest Γ also stand for the longer waves that the mesh misses, so their shares, and those of the lowest frequencies, depend on the mesh. The four-phonon rates are sampled at random, so the lifetime and share of a mode that is scattered mostly that way can be far off.", "Tunnelling between branches is in the conductivity, and is left out of the shares of the heat and of the medians.", "An element's sites are numbered in the order in which the structure lists them.", "The heat capacity and the diffusivity too are the vibrations' alone.", "Wavevectors q are in the reciprocal axes of the conventional cell.", "The remaining notes are on the crystal's structure and ground state.", "r²SCAN can choose the wrong magnetic order, or give one to a crystal that really has none."], "caution": "Some of these results are doubtful; see the notes after them.", "values": {"conductivity_W_per_m_K": 1.6, "conductivity_by_axis_W_per_m_K": null, "isotopically_pure_conductivity_W_per_m_K": 1.6, "conductivity_in_100_nm_grains_W_per_m_K": 1.5, "frequency_below_which_heat_is_carried_in_100_nm_grains_cm-1": {"50%": 177, "90%": 383}, "percent_of_heat_by_the_lowest_three_branches_in_100_nm_grains": 23, "lattice_thermal_diffusivity_mm2_per_s": 0.69, "isochoric_heat_capacity_MJ_per_m3_K": 2.28, "heat_carriers": {"median_free_path_nm": 1.5, "median_speed_km_per_s": 2.5, "median_lifetime_ps": 0.66, "percent_of_heat_capacity_that_carries_half_the_heat": 9.6}, "frequency_below_which_heat_is_carried_cm-1": {"50%": 140, "90%": 377}, "percent_of_heat_by_frequency_cm-1": {"0 to 50": 27, "50 to 100": 15, "100 to 150": 10, "150 to 200": 5, "200 to 250": 9, "250 to 300": 10, "300 to 350": 12, "350 to 400": 5, "400 to 450": 5, "over 450": 2}, "percent_of_heat_by_branch": {"1": 10, "2": 8, "3": 9, "4": 4, "5": 3, "6": 2, "7 to 42": 64}, "modes_that_carry_the_most_heat": [{"branch": 3, "at": "q = (0, 0, 1/3)", "equivalent_wavevectors": 2, "frequency_cm-1": 17, "speed_km_per_s": 4.2, "lifetime_ps": 69, "percent_of_heat": 5.5}, {"branch": 1, "at": "q = (1/9, 0, 1/3)", "equivalent_wavevectors": 8, "frequency_cm-1": 25, "speed_km_per_s": 2.5, "lifetime_ps": 7.9, "percent_of_heat": 2.6}, {"branch": 1, "at": "q = (1/9, 0, 0)", "equivalent_wavevectors": 4, "frequency_cm-1": 26, "speed_km_per_s": 2.6, "lifetime_ps": 7.8, "percent_of_heat": 1.7}, {"branch": 3, "at": "q = (0, 0, 2/3)", "equivalent_wavevectors": 2, "frequency_cm-1": 33, "speed_km_per_s": 4.0, "lifetime_ps": 17, "percent_of_heat": 1.5}, {"branch": 2, "at": "q = (1/9, 1/9, 1/3)", "equivalent_wavevectors": 8, "frequency_cm-1": 36, "speed_km_per_s": 2.3, "lifetime_ps": 4.5, "percent_of_heat": 1.0}, {"branch": 2, "at": "q = (0, 0, 1/3)", "equivalent_wavevectors": 2, "frequency_cm-1": 11, "speed_km_per_s": 2.6, "lifetime_ps": 31, "percent_of_heat": 1.0}, {"branch": 1, "at": "q = (0, 0, 1/3)", "equivalent_wavevectors": 2, "frequency_cm-1": 11, "speed_km_per_s": 2.6, "lifetime_ps": 31, "percent_of_heat": 1.0}, {"branch": 2, "at": "q = (1/9, 0, 1/3)", "equivalent_wavevectors": 8, "frequency_cm-1": 31, "speed_km_per_s": 2.5, "lifetime_ps": 2.4, "percent_of_heat": 0.8}], "heat_capacity_weighted_anharmonic_linewidth_percent_of_frequency": 7.4, "cubic_forces_at_classical_thermal_displacements_percent_of_harmonic": 17, "four_phonon_percent_of_heat_carrying_phonons_scattering": 16, "tunnelling_percent_of_conductivity": 28}, "structure": {"cell": {"a": 3.986, "c": 28.394}, "sites": [["Ag", "4d", 0, 0.5, 0.25], ["Sr", "2a", 0, 0, 0], ["Sr", "4e", 0, 0, 0.1296], ["Fe", "4e", 0, 0, 0.4345], ["O", "2b", 0, 0, 0.5], ["O", "8g", 0, 0.5, 0.074], ["Se", "4e", 0, 0, 0.3178]], "relaxed_in": "r²SCAN", "starting_structure": "a calculated one from the Open Quantum Materials Database"}, "ground_state": {"method": "r²SCAN", "program": "dft", "energy_above_hull_meV_per_atom": 0, "magnetic_order": "antiferromagnetic"}, "notes_on_the_results": {"notes": ["The values by direction aren't settled, since the mesh of phonons is too coarse for them.", "The forces are those of the antiferromagnetic state that was calculated, at 0 K. Its spins then have less symmetry than the crystal, so the fit averages the force constants over their domains, and misses the harmonic forces by 0.9%. Heat that the spins carry is left out, and so is their scattering of phonons. That scattering would lower the lattice's part, above all where the spins are disordered. In our test at 300 K, MnF₂, MnO and MnTe, and NiO and Fe₂O₃ with a U, came out at 0.7 to 1.4 times their measured conductivities, but Cr₂O₃ at 3.4 times.", "The conductivity would be 17% higher without four-phonon scattering, and 1% lower in the relaxation-time approximation.", "The grains' walls are taken to scatter every phonon. The conductivity in grains includes 0.44 W/(m K) of tunnelling, which was calculated again with the walls' scattering added to the modes' widths.", "Tunnelling isn't calculated again for the mean values without four-phonon scattering and with one isotope of each element, but is held at 0.44 W/(m K).", "By the fitted force constants, the lowest optical mode at Γ is 38 cm⁻¹, moving the atoms mostly perpendicular to c, with 69% of its kinetic energy on Ag and 18% on Sr (12% on Sr1); and the lowest mode of the waves that double the cell, at q = (1/2, 1/2, 0), is 16 cm⁻¹, moving the atoms mostly perpendicular to c, with 100% of its kinetic energy on Ag. Under 40 cm⁻¹ the fit can be off by tens of cm⁻¹, and can hide a weak instability. A mode can be low because its atoms are heavy, so these shares needn't show which atom is held most loosely.", "At 300 K its phonons are strongly damped. Heat then also shifts their frequencies, which is left out, and can change the value by a third or more.", "A separate calculation of its harmonic spectrum, by frozen waves, found no imaginary mode at its own wavevectors.", "The remaining notes are on the crystal's structure and ground state.", "Without a U, the gap in r²SCAN of a compound with moments on an open d shell can be several times too narrow."]}, "run_times": {"this_property": ["Drawing of randomly displaced supercells: 2 s on 4 vCPUs (Intel Xeon).", "r²SCAN single point, 42 runs (spin-polarised): from 58 s (84 atoms, 6 k-points) to 7.0 min (140 atoms, 2×2×2 k-mesh) on 16 vCPUs (Intel Xeon), summing to 2.1 h.", "PBEsol+U single point (28 atoms, 20 k-points, spin-polarised): 37 s on 4 vCPUs (Intel Xeon).", "PBEsol+U single point (28 atoms, 100 k-points, spin-polarised): 19 s on 16 vCPUs (AMD EPYC).", "PBEsol+U relaxation (28 atoms, 20 k-points, spin-polarised, 5 steps): 12 s on 16 vCPUs (AMD EPYC).", "PBEsol+U single point with band energies, 2 runs (28 atoms, 100 k-points, spin-polarised): 27 s (bands at 43 k-points) and 41 s (bands at 8 k-points) on 16 vCPUs.", "PBEsol+U DFPT permittivity and Born charges with their ground state (28 atoms, 60 k-points, further k-points of its own for the field's response, spin-polarised): 6.1 min on 16 vCPUs (Intel Xeon).", "phono3py and FourPhonon, phonon Boltzmann transport with three-phonon scattering and randomly sampled four-phonon processes, after a fit of force constants to given forces (14 atoms, 486 three-phonon q-points): 5.0 min on 16 vCPUs (AMD EPYC).", "Together these used 37 vCPU-hours."]}}